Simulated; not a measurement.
{"formula": "SiB3", "space_group": "Imma", "property": "point defect", "of": {"defect": "Al on Si's site", "site": ["Si", "8h", 0, 0.1545, 0.0025]}, "method": {"name": "HSE06 supercell at one k-point, with the atoms held where r²SCAN left them after a search in PBEsol, and corrected for its size", "program": "VASP 6.6.1, with our DFT code for the band gap and the permittivities, our DFT code for the step to the valence-band top, and pydefect 0.10.1 for the correction", "known_error": "Only two deep acceptors' levels were checked, which were 0.06 and 0.13 eV deeper than measured. Any check of this hybrid's levels against measurement, here or in the notes, used r²SCAN's step from the supercell's highest filled level to the valence-band top. None was repeated with the hybrid's own step, which is used here. That step is calculated in our DFT code, and is taken to be the same in VASP."}, "notes": ["Only the nearest neighbours are listed, so longer bonds may be left out.", "The remaining notes are on the crystal's structure and ground state.", "The gap in r²SCAN is typically 20 to 30% too narrow, by our tests."], "caution": "Some of these results are doubtful; see the notes after them.", "values": {"host_band_gap_eV": 2.18, "stable_charges": [1, 0, -1], "transition_levels": [{"charges": "+1/0", "above_valence_band_eV": 0.26, "below_conduction_band_eV": 1.92}, {"charges": "0/-1", "above_valence_band_eV": 1.03, "below_conduction_band_eV": 1.15}]}, "structure": {"cell": {"a": 8.363, "b": 12.555, "c": 6.205}, "sites": [["Si", "8h", 0, 0.1545, 0.0025], ["Si", "8i", 0.2315, 0.25, 0.5637], ["B", "8h", 0, 0.0691, 0.7286], ["B", "8h", 0, 0.0744, 0.2764], ["B", "16j", 0.1107, 0.1126, 0.5027], ["B", "16j", 0.1749, 0.0016, 0.3447]], "relaxed_in": "r²SCAN", "starting_structure": "a calculated one from the Materials Project"}, "ground_state": {"method": "r²SCAN", "program": "our DFT code", "energy_above_hull_meV_per_atom": 0, "magnetic_order": "none"}, "notes_on_the_results": {"notes": ["Charges from +1 to −1 were calculated, in a supercell of 128 atoms whose images lie 10.4 Å apart. There, at one mean-value k-point, away from Γ, VASP relaxed seven defect structures with PBEsol, and then, with r²SCAN, the best at each charge that the defect held. A relaxation stops, often at its first step in the second functional, once it is predicted to gain under 4 meV more in the first or 8 meV in the second, and that gain is counted. One that runs out of steps may have up to 50 meV left. The size correction (after Kumagai and Oba) uses a static permittivity of 8.9 to 15.3 by axis. Of two sites it is on the one that is lowest at a charge of −1, by 0.48 eV in PBEsol. Its other charges were started only there, and on another site its levels may differ.", "VASP then ran HSE06 on three of the defect's structures and on the perfect cell, with the atoms held. Those are the states that were stable in r²SCAN or might become so, and the hybrid hasn't tested any other charge. The valence-band top is the perfect cell's highest level, moved by HSE06's own step from its k-point to the true top, and the gap of 2.2 eV is HSE06's by our DFT code. The step from the perfect cell's highest filled level to the valence-band top is 0.17 eV, by two HSE06 runs in our DFT code on r²SCAN's structures: the perfect supercell at its one k-point, and the crystal's own cell on a k-mesh. Having only one k-point shifts that level, usually downwards through the exact exchange, and counting the step from it cancels that error.", "The study in r²SCAN doesn't give +1 as a stable charge. In the hybrid, our test of the orbitals doesn't show the last carriers there to be the band's own. They may still lie largely on the host's atoms, so that charge is less sure.", "As the Fermi level rises through the gap, the defect's charge goes from +1 to 0, then −1. (+1/0) lies 0.26 eV above the valence-band top and 1.92 eV below the conduction-band bottom. (0/−1) lies 1.03 eV above the valence-band top and 1.15 eV below the conduction-band bottom.", "Counting from the valence-band top, the study from r²SCAN's energies, in the same gap, has (0/−1) at 1.22 eV.", "At a charge of −1, it has 2 B at 2.00 to 2.03 Å and 1 Si at 2.45 Å, where Si had 2 B at 1.98 to 2.01 Å and 1 Si at 2.40 Å. At a charge of 0, with one unpaired electron and 59% of the atoms' spin on two B and one Al, it has 2 B at 2.09 Å and 1 Si at 2.42 Å, where Si had 2 B at 1.98 to 2.01 Å and 1 Si at 2.40 Å. At a charge of +1, it has 2 B at 2.16 Å and 3 Si at 2.40 to 2.58 Å, where Si had 2 B at 1.98 to 2.01 Å and 3 Si at 2.40 to 2.58 Å."]}, "run_times": {"this_property": ["Our DFT code, r²SCAN single point (32 atoms, 32 k-points): 9 s on 4 vCPUs (AMD EPYC).", "Our DFT code, HSE06 single point with band energies (32 atoms, 36 k-points, bands at 2 k-points): 71 s on 16 vCPUs (AMD EPYC).", "Our DFT code, r²SCAN single point with band energies (32 atoms, 75 k-points, bands at 4 k-points): 5 s on 16 vCPUs (AMD EPYC).", "Our DFT code, r²SCAN DFPT Γ-point phonons, permittivity and Born charges with their ground state (32 atoms, 72 k-points, further k-points of its own for the field's response): 85 s on 16 vCPUs (AMD EPYC).", "pydefect, finite-size charge corrections, 9 runs: 2 to 3 s each on 4 vCPUs, summing to 26 s.", "Our DFT code, HSE06 single point of the perfect supercell for the step to the valence-band top (128 atoms, 1 k-point): 32 s on 16 vCPUs (Intel Xeon).", "Our DFT code, HSE06 single point with band edges for the step to the valence-band top (32 atoms, 80 k-points): 15 s on 16 vCPUs (Intel Xeon).", "Its runs, timed or not, include those on the perfect crystal, and the semilocal search for the defect's structures."]}}